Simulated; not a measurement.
{"formula": "C14H18N4O2S2Si", "space_group": "C2", "property": "relaxed structure and formation energy", "method": {"name": "r²SCAN+rVV10", "program": "dft", "known_error": "On molecular and organic crystals with hydrogen in our tests, none with a Hubbard U, it put 14 formation energies 0.1 eV per atom below their measured enthalpies, and made volumes 5% too small, on average. Its competing phases and elements may have used any of our builds. Put on one zero, their energies agreed within 0.13 meV per atom in nine of ten, but about one magnetic run in fifty ended in another state."}, "notes": ["The hull is built from a list of measured and predicted phases of these elements, in the same method. Most of those were relaxed by a learned potential and then loosely by DFT, which in a few left the potential's cell as it was.", "The formation energy leaves out zero-point energy, which matters with so much hydrogen.", "The cohesive energy is relative to free atoms, and not to free molecules.", "An organic compound can lie far above the hull and still keep, since its bonds change only over high barriers.", "The groups are judged by their atoms' distances, and leave out bonds to metals.", "A label such as N1 counts that element's sites, in the structure's order.", "Our list of phases has no other structure of this formula, so none was compared.", "In a crystal of molecules, the gap in r²SCAN+rVV10 was typically 35 to 45% narrower than by G₀W₀ in our tests."], "structure": {"cell": {"a": 13.348, "b": 8.528, "c": 8.763, "beta": 122.83}, "sites": [["N", "4c", 0.0573, 0, 0.9216], ["N", "4c", 0.1398, 0.8386, 0.2256], ["H", "4c", 0.0324, 0.4769, 0.6855], ["H", "4c", 0.0477, 0.2485, 0.905], ["H", "4c", 0.0489, 0.2031, 0.6667], ["H", "4c", 0.1318, 0.8309, 0.654], ["H", "4c", 0.1353, 0.1694, 0.127], ["H", "4c", 0.1526, 0.5582, 0.679], ["H", "4c", 0.155, 0.0884, 0.6531], ["H", "4c", 0.1767, 0.4758, 0.8838], ["H", "4c", 0.1973, 0.1914, 0.8539], ["Si", "2a", 0, 0.8374, 0], ["C", "4c", 0.054, 0.1532, 0.9924], ["C", "4c", 0.0899, 0.697, 0.8149], ["C", "4c", 0.0924, 0.9845, 0.8081], ["C", "4c", 0.103, 0.8356, 0.7478], ["C", "4c", 0.1154, 0.5438, 0.7622], ["C", "4c", 0.1253, 0.1244, 0.7414], ["C", "4c", 0.2135, 0.8535, 0.381], ["O", "4c", 0.0576, 0.6881, 0.9307], ["S", "4c", 0.1843, 0.3763, 0.4093]], "relaxed_in": "r²SCAN+rVV10", "before_relaxation": {"source": "a measured one from the Crystallography Open Database", "space_group": "C2", "cell": {"a": 13.554, "b": 8.711, "c": 8.775, "beta": 121.99}, "sites": [["N", "4c", 0.058, 0, 0.9249], ["N", "4c", 0.1359, 0.8465, 0.2257], ["H", "4c", 0.0418, 0.4926, 0.6944], ["H", "4c", 0.0469, 0.2302, 0.9098], ["H", "4c", 0.0591, 0.1893, 0.6804], ["H", "4c", 0.1223, 0.8363, 0.6609], ["H", "4c", 0.1243, 0.1664, 0.112], ["H", "4c", 0.1442, 0.5696, 0.6813], ["H", "4c", 0.1582, 0.0925, 0.6769], ["H", "4c", 0.1715, 0.4956, 0.8667], ["H", "4c", 0.1875, 0.1817, 0.8556], ["Si", "2a", 0, 0.8418, 0], ["C", "4c", 0.0532, 0.1484, 0.9927], ["C", "4c", 0.0895, 0.7049, 0.8147], ["C", "4c", 0.0945, 0.9856, 0.8136], ["C", "4c", 0.1043, 0.84, 0.7518], ["C", "4c", 0.1139, 0.5522, 0.7594], ["C", "4c", 0.1276, 0.1241, 0.7513], ["C", "4c", 0.2107, 0.8519, 0.376], ["O", "4c", 0.0575, 0.6951, 0.9316], ["S", "4c", 0.1847, 0.3608, 0.4178]]}}, "values": {"formation_energy_eV_per_atom": -0.233, "energy_above_hull_meV_per_atom": 208, "cohesive_energy_eV_per_atom": 4.77, "band_gap_eV": 2.73, "gap_is_direct": false, "least_direct_gap_eV": 2.75, "density_g_per_cm3": 1.45, "volume_Å3_per_atom": 10.22, "magnetic_order": "none", "covalent_groups_of_non_metals_per_formula_unit": {"C14H18N4O2S2Si": 1}, "dimensions_of_bonding": 0, "is_polar": true, "nearest_neighbours_Å": {"H–C": 1.08, "N–C": 1.18, "C–O": 1.3, "C–S": 1.6, "Si–O": 1.76}, "neighbours": {"N1": "2 C at 1.32 and 1.46 Å (121° apart) and 1 Si at 1.88 Å", "N2": "1 C at 1.18 Å and 1 Si at 1.84 Å (C–N–Si 165°)", "H1, H2, H3, H4, H5, H6, H7, H8 and H9": "1 C at 1.08 to 1.10 Å", "Si": "2 O at 1.76 Å and 4 N (2 at 1.84 and 2 at 1.88 Å) [SiO₂N₄ octahedron, angles 85 to 94°]", "C1": "2 H at 1.09 and 1.10 Å (108° apart), 1 N at 1.46 Å and 1 C at 1.52 Å (N–C–C 107°)", "C2": "1 O at 1.30 Å and 2 C at 1.37 and 1.49 Å", "C3": "1 N at 1.32 Å and 2 C at 1.41 and 1.50 Å", "C4": "1 H at 1.08 Å and 2 C at 1.37 and 1.41 Å (C–C–C 123°)", "C5 and C6": "3 H at 1.09 Å and 1 C at 1.49 to 1.50 Å", "C7": "1 N at 1.18 Å and 1 S at 1.60 Å (N–C–S 178°)", "O": "1 C at 1.30 Å and 1 Si at 1.76 Å (C–O–Si 128°)", "S": "1 C at 1.60 Å"}, "lowest_mixture_of_other_formulas": [{"formula": "(NH4)2S", "space_group": "Fm-3m", "share_of_atoms": 0.537, "formation_energy_eV_per_atom": -0.377, "structure_is_from": "OQMD"}, {"formula": "C", "share_of_atoms": 0.329}, {"formula": "SiO2", "space_group": "P3_221", "share_of_atoms": 0.073, "formation_energy_eV_per_atom": -3.055, "structure_is_from": "the Materials Project"}, {"formula": "CH4", "space_group": "I-43m", "share_of_atoms": 0.061, "formation_energy_eV_per_atom": -0.258, "structure_is_from": "the Materials Project"}], "energy_above_that_mixture_meV_per_atom": 208}, "measured": ["Measured at 173 K: a = 13.554 Å, b = 8.711 Å, c = 8.775 Å and β = 121.99° (Inorganic Chemistry, 2005; COD 4308981). The relaxed volume is 4.6% smaller. In the measured cell, the relaxed fractional coordinates put every atom within 0.21 Å of its measured place.", "Measured: volume 10.72 Å³/atom (173 K, diffraction)."], "notes_on_the_results": {"notes": ["DFT reaches this structure both by itself and after a learned potential has taken the relaxation's first steps. No distortion of lower symmetry was looked for, except any that an order of spins or orbitals brings, so the crystal may be unstable against one.", "The strongest bonds, judged by their lengths, form separate H₁₈SiC₁₄O₂N₄S₂ groups, and the shortest contact between those is H–H at 2.36 Å. Between atoms other than H it is C–C at 3.48 Å.", "The formation energy is relative to N₂ molecules, H₂ molecules, diamond Si, graphite, O₂ molecules and orthorhombic S₈.", "No moments survive from a start with parallel spins.", "The band gap is indirect, from the zone-boundary point k = (1, 0, −0.5) to the zone-boundary point k = (0.5, 0.5, −0.5). The least direct gap lies at the zone-boundary point k = (0.5, 0.5, −0.5). Here k is in the reciprocal axes of the conventional cell."]}, "run_times": {"relaxation_and_ground_state": ["The learned potential PET-MAD, first guess at the structure, which DFT may not use (41 atoms): 22 s on 4 vCPUs (AMD EPYC).", "r²SCAN+rVV10 single point, 2 runs (41 atoms, 24 k-points, spin-polarised): 12 to 14 s each on 16 vCPUs (AMD EPYC).", "r²SCAN+rVV10 relaxation, 4 runs (41 atoms): from 11 s (16 k-points, 9 steps) to 24 s (24 k-points, 12 steps) on 16 vCPUs (AMD EPYC), summing to 63 s.", "r²SCAN+rVV10 single point with band energies, 2 runs (41 atoms, 24 k-points): 16 s (bands at 49 k-points) and 19 s (bands at 78 k-points) on 16 vCPUs (AMD EPYC).", "Together these used 35 vCPU-minutes."]}}